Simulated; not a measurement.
{"formula": "C14H20MnN2O10", "space_group": "P-1", "property": "band gap and magnetic moments under pressure", "method": {"name": "r²SCAN+rVV10, from cells of slightly less and more volume with the shape and atoms relaxed, at 0 K", "program": "dft", "known_error": "In our tests of r²SCAN on nine mostly stiff crystals without moments, the gap's dE/d ln V was on average 1.0 eV from the measured one and its dE/dP 7 meV per GPa, though a soft crystal's error per GPa can be many times that, and those tests say nothing of a magnet's slopes."}, "notes": ["Its molecules, chains or layers are only weakly bound to one another, so the modulus, and any slope per GPa, is rough.", "The remaining notes are on the crystal's structure and ground state.", "Without a U, the gap in r²SCAN+rVV10 of a compound with moments on an open d shell can be several times too narrow.", "r²SCAN+rVV10 can choose the wrong magnetic order, or give one to a crystal that really has none."], "caution": "The crystal's structure or ground state is in some doubt; see the notes after the results.", "structure": {"cell": {"a": 5.345, "b": 8.487, "c": 9.933, "alpha": 105.63, "beta": 99.94, "gamma": 103.32}, "sites": [["N", "2i", 0.1396, 0.2749, 0.6188], ["H", "2i", 0.193, 0.2557, 0.8261], ["H", "2i", 0.1869, 0.3509, 0.1266], ["H", "2i", 0.225, 0.8344, 0.3533], ["H", "2i", 0.2637, 0.7905, 0.0615], ["H", "2i", 0.3254, 0.2517, 0.3108], ["H", "2i", 0.4214, 0.3116, 0.0548], ["H", "2i", 0.4338, 0.9657, 0.6188], ["H", "2i", 0.4607, 0.3986, 0.7989], ["H", "2i", 0.4804, 0.9684, 0.1388], ["H", "2i", 0.4986, 0.3765, 0.5784], ["Mn", "1a", 0, 0, 0], ["C", "2i", 0.0736, 0.8694, 0.6804], ["C", "2i", 0.1179, 0.8197, 0.4344], ["C", "2i", 0.1301, 0.4973, 0.84], ["C", "2i", 0.1968, 0.2307, 0.3811], ["C", "2i", 0.2273, 0.891, 0.5793], ["C", "2i", 0.2451, 0.3531, 0.7745], ["C", "2i", 0.294, 0.3004, 0.5273], ["O", "2i", 0.09, 0.5016, 0.226], ["O", "2i", 0.1752, 0.9379, 0.8167], ["O", "2i", 0.2533, 0.2575, 0.0741], ["O", "2i", 0.2712, 0.6009, 0.9606], ["O", "2i", 0.2898, 0.9099, 0.1217]], "relaxed_in": "r²SCAN+rVV10", "starting_structure": "a measured one from the Crystallography Open Database"}, "values": {"gap_slope_with_pressure_meV_per_GPa": -73.1, "gap_slope_with_log_volume_eV": 1.22, "least_direct_gap_slope_with_log_volume_eV": 2.34, "log_moment_slope_with_log_volume": 0.0, "hydrostatic_bulk_modulus_GPa": 16.7}, "ground_state": {"method": "r²SCAN+rVV10", "program": "dft", "energy_above_hull_meV_per_atom": 147, "band_gap_eV": 2.07, "magnetic_order": "ferromagnetic", "kind_of_order_is_decided_in_this_method": false}, "notes_on_the_results": {"notes": ["With 2% less and more volume (steps of 0.02 in ln V), and the shape and atoms relaxed, in the same magnetic order, the pressure changes by +0.37 and −0.30 GPa, which is a bulk modulus of 16.7 GPa. Each 1% of volume changes a by 0.22%, b by 0.81% and c by 0.16%, and the angles too.", "The r²SCAN+rVV10 gap changes by −24 meV when squeezed and by +25 meV when stretched, so dE/d ln V is 1.22 eV and dE/dP is −73.1 meV per GPa.", "The least direct gap changes by −50 meV when squeezed and by +44 meV when stretched, so its dE/d ln V is 2.34 eV and its dE/dP is −140.0 meV per GPa.", "The integral of the spin density's size, which is 0.11 μB per atom, changes by 0.00% when squeezed and by 0.00% when stretched, so d ln m/d ln V is 0.00. The net moment doesn't change.", "The remaining notes are on the crystal's structure and ground state.", "Its volume ends 7% smaller and its cell's b ends 6% shorter than in the measured structure from which it began. The calculation leaves out thermal and zero-point expansion.", "The magnetic order is undecided, since the lowest states are too close to rank with confidence.", "The gap depends on the order: in r²SCAN+rVV10 and on the same k-points, another state, with opposed spins and no net moment, has a gap that is 0.11 eV wider."]}, "run_times": {"this_property": ["r²SCAN+rVV10 relaxation in a fixed cell, 11 runs (47 atoms, 112 k-points, spin-polarised): from 37 s to 5.5 min (both of those: 5 steps) on 16 vCPUs, summing to 25 min.", "r²SCAN+rVV10 single point with band energies, 3 runs (47 atoms, 112 k-points, bands at 75 k-points, spin-polarised): 23 s to 1.8 min each on 16 vCPUs, summing to 3.2 min.", "Together these used 7.6 vCPU-hours."]}}